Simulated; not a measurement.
{"formula": "Bi(HSeO3)(SeO3)", "space_group": "Cmc2_1", "property": "Seebeck coefficient against doping and temperature", "of": {"carriers": "holes"}, "method": {"name": "Boltzmann equation at a constant relaxation time, on HSE06's bands with spin–orbit coupling, as our own script fitted them to its levels and r²SCAN's", "program": "The DFT code and BoltzTraP2 26.3.1", "known_error": "In our only tests with gaps over 1 eV in r²SCAN, on three oxides and TiCoSb, whose gaps reach 2.2 eV, it fell short of all 14 measured coefficients, typically by a third. Our checks add no k-points between the lines that a note describes, so a value can occasionally be off by several times what they show, above all where many bands cross near an edge, as in a supercell."}, "notes": ["Each mass is that of one parabolic band with as many holes and the same conductivity or Seebeck coefficient.", "The values without an axis are for grains of all orientations side by side.", "While one sign of carrier conducts, the coefficient depends on how the relaxation time changes with energy, and not on its length. The second set of values has scattering in proportion to the density of states, which in doped crystals missed measurements by more, nearly always falling short, and sometimes had the wrong sign.", "Doping only moves the Fermi level in the static crystal's bands, which is crude at 10²¹ per cm³. Phonon drag and polarons are left out, and whether the crystal can be so doped or so heated isn't calculated.", "The remaining notes are on the crystal's structure and ground state.", "Without spin–orbit coupling, a wide gap in r²SCAN+rVV10 of an oxide of Bi is typically within about 10% of the measured edge of absorption.", "With spin–orbit coupling a gap in r²SCAN+rVV10 is usually too narrow, so it needn't be nearer the real one than the gap without."], "caution": "Some of these results are doubtful; see the notes after them.", "structure": {"cell": {"a": 5.704, "b": 6.706, "c": 17.17}, "sites": [["Bi", "4a", 0, -0.0634, 0], ["H", "4a", 0, 0.2844, 0.2859], ["Se", "4a", 0, 0.3576, 0.1072], ["Se", "4a", 0, 0.5528, 0.3684], ["O", "4a", 0, 0.2602, 0.0119], ["O", "4a", 0, 0.4268, 0.2756], ["O", "8b", 0.2289, 0.4317, 0.4084], ["O", "8b", 0.2296, 0.4848, 0.5952]], "relaxed_in": "r²SCAN+rVV10", "starting_structure": "a calculated one from the Materials Cloud three-dimensional crystals database, as copied in the data set Massive Atomic Diversity"}, "values": {"net_doping_per_cm3": [1e+18, 1e+19, 1e+20, 1e+21], "seebeck_coefficient_microvolt_per_K": {"300 K": [651, 453, 260, 101], "600 K": [746, 548, 351, 164], "900 K": [797, 599, 401, 208]}, "seebeck_coefficient_with_scattering_by_density_of_states_microvolt_per_K": {"300 K": [593, 395, 201, 34], "600 K": [684, 485, 288, 103], "900 K": [751, 553, 356, 170]}, "seebeck_coefficient_by_axis_microvolt_per_K": {"a": {"300 K": [637, 439, 244, 73], "600 K": [724, 526, 328, 143], "900 K": [797, 599, 402, 216]}, "b": {"300 K": [670, 472, 278, 117], "600 K": [758, 560, 363, 172], "900 K": [795, 597, 399, 202]}, "c": {"300 K": [638, 440, 251, null], "600 K": [null, null, null, null], "900 K": [null, null, null, null]}}, "conductivity_over_relaxation_time_1e18_per_ohm_m_s": {"300 K": [0.0093, 0.093, 0.9, 6.8], "600 K": [0.0059, 0.059, 0.57, 4.8], "900 K": [0.0041, 0.041, 0.4, 3.6]}, "conductivity_over_relaxation_time_by_axis_1e18_per_ohm_m_s": {"a": {"300 K": [0.012, 0.12, 1.1, 7.4], "600 K": [0.0063, 0.063, 0.61, 4.7], "900 K": [0.0042, 0.042, 0.41, 3.5]}, "b": {"300 K": [0.012, 0.12, 1.2, 10], "600 K": [0.0085, 0.085, 0.84, 7.4], "900 K": [0.0061, 0.061, 0.6, 5.5]}, "c": {"300 K": [0.0043, 0.043, 0.4, null], "600 K": [null, null, null, null], "900 K": [null, null, null, null]}}, "fermi_level_below_the_valence_band_top_eV": {"300 K": [-0.13, -0.07, -0.01, 0.08], "600 K": [-0.34, -0.22, -0.1, 0.04], "900 K": [-0.57, -0.39, -0.21, -0.02]}, "conductivity_mass_in_electron_masses": {"300 K": [3.0, 3.0, 3.1, 4.1], "600 K": [4.8, 4.8, 4.9, 5.9], "900 K": [6.9, 6.9, 7.0, 7.8]}, "seebeck_mass_in_electron_masses": {"300 K": [3.4, 3.4, 3.4, 3.7], "600 K": [3.5, 3.5, 3.5, 3.5], "900 K": [3.5, 3.5, 3.5, 3.4]}, "highest_power_factor_over_relaxation_time_1e10_W_per_m_K2_s": {"300 K": 7.9, "600 K": 13, "900 K": 16}, "doping_at_that_power_factor_per_cm3": {"300 K": 4e+20, "600 K": 8e+20, "900 K": 1e+21}, "seebeck_coefficient_at_that_power_factor_microvolt_per_K": {"300 K": 149, "600 K": 182, "900 K": 208}, "gap_of_these_bands_eV": 4.49}, "ground_state": {"method": "r²SCAN+rVV10", "program": "dft", "energy_above_hull_meV_per_atom": 49, "magnetic_order": "none"}, "notes_on_the_results": {"notes": ["The bands are r²SCAN's, corrected by a fit to HSE06's own levels at 36 k-points. Near the edges the fit misses a point that is left out of it by about 7 meV, on average.", "The bands have a gap of 4.49 eV, against a gap of 3.61 eV in r²SCAN with spin–orbit coupling.", "The sums count the calculated bands' states within 1.2 eV of the band edges, with BoltzTraP2's limit on the Fermi function's argument (fd._FD_XMAX) set to 60. For the second set, our script finds the mean squared velocity at each energy in bins of 0.005 meV, on up to eight randomly shifted k-meshes.", "BoltzTraP2 interpolated the bands from 495 k-points that symmetry leaves distinct, and misses further points near the edges by about 1 meV. The crystal's lattice planes lie up to 17.2 Å apart, so each k-point near a band edge was put on a line of 16 across the zone, at right angles to those planes. As a check, the sums were repeated with lines of half as many, and with a Fourier series that is smoother from one line to the next, each time with other random shifts. That changes the given tables of Seebeck coefficients and conductivities by 5% or less, with a coefficient's size taken as at least 86 μV/K and at most 500. Any that it changes by over 5%, or doesn't give, is null, as is an axis's coefficient wherever its conductivity is. So is any mass or power factor that rests on one, or itself changes by over 10%, or whose best doping isn't settled.", "The highest power factor is sought among the dopings of 10¹⁷ to 10²¹ per cm³ that give the coefficient the carriers' own sign, and leave the Fermi level within 0.5 eV of the gap. At 900 K it is still rising at one of those limits.", "The remaining notes are on the crystal's structure and ground state.", "The crystal's relaxation moved far from the starting structure.", "Another structure of this formula, in space group Cc, lies 22 meV per atom below the crystal."]}, "run_times": {"this_property": ["r²SCAN single point, 2 runs (20 atoms): 14 s (32 k-points) and 42 s (144 k-points) on 4 vCPUs (AMD EPYC).", "r²SCAN single point with band energies (20 atoms, 32 k-points, bands at 58 k-points): 14 s on 16 vCPUs (AMD EPYC).", "r²SCAN single point with band energies (20 atoms, 32 k-points, bands at 11 k-points): 19 s on 4 vCPUs (AMD EPYC).", "r²SCAN+SOC single point with band energies, 7 runs (20 atoms, 32 k-points): from 22 s (bands at 4 k-points) to 86 s (bands at 50 k-points) on 16 vCPUs (Intel Xeon), summing to 6.0 min.", "Gaussian-process model of a hybrid's correction to the bands, 3 runs: 2 to 3 s each on 4 vCPUs (Intel Xeon), summing to 8 s.", "HSE06+SOC single point with band energies, 3 runs (20 atoms, 15 k-points, light settings): from 3.0 min (bands at 9 k-points) to 3.4 min (bands at 12 k-points) on 32 vCPUs (Intel Xeon), summing to 9.5 min.", "r²SCAN+SOC single point with band energies, 5 runs (20 atoms, 32 k-points): from 2.1 min to 7.5 min (both of those: bands at 74 k-points) on 16 vCPUs (Intel Xeon), summing to 18 min.", "BoltzTraP2, band interpolation and Boltzmann transport, 3 runs (20 atoms, 28 bands): from 33 s (270 irreducible k-points) to 62 s (495 irreducible k-points) on 4 vCPUs (AMD EPYC), summing to 2.4 min.", "Together these used 12 vCPU-hours."]}}